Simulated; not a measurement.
{"formula": "SrLaGe", "space_group": "Pnma", "property": "electric field gradients and quadrupole couplings", "method": {"name": "r²SCAN", "program": "dft", "known_error": "In our tests on 74 crystals, none a known magnet or with a U, 83 quadrupole couplings lay typically 10% from the measured ones, but small ones can be far off, and in four salts with nearly degenerate d orbitals Fe's Mössbauer splittings were mostly 1.6 to 3 times too large."}, "notes": ["The gradients are for atoms at rest. Vzz is the tensor's principal value of largest size. A coupling is the size of eQVzz/h, for the isotope's tabulated quadrupole moment Q (Stone, IAEA, INDC(NDS)-0833, 2021).", "The gradients are those of the magnetic state, whose order, uneven filling of the orbitals or slight distortion can give a site a gradient or an asymmetry that the structure's symmetry forbids. Where it makes a site's atoms differ, the largest is given. An NQR line leaves out the hyperfine field of that order, which would split it.", "The remaining notes are on the crystal's structure and ground state.", "r²SCAN can give a metal moments that are too large, or that the real one lacks, and can choose the wrong order."], "caution": "Some of these results are doubtful; see the notes after them.", "structure": {"cell": {"a": 8.261, "b": 4.884, "c": 9.642}, "sites": [["Sr", "4c", 0.0344, 0.25, 0.1745], ["La", "4c", 0.14, 0.25, 0.5645], ["Ge", "4c", 0.2531, 0.25, 0.8764]], "relaxed_in": "r²SCAN", "starting_structure": "a calculated one from the Alexandria database"}, "values": {"sites": {"Sr": {"Vzz_1e21_V_per_m2": -1.41, "asymmetry": 0.65, "isotope": "87Sr", "quadrupole_coupling_size_MHz": 10.4, "highest_NQR_line_MHz": 1.67}, "La": {"Vzz_1e21_V_per_m2": 9.31, "asymmetry": 0.4, "Vzz_axis": "at 65° to its shortest bond (to Ge)", "isotope": "139La", "quadrupole_coupling_size_MHz": 46.4, "highest_NQR_line_MHz": 9.78}, "Ge": {"Vzz_1e21_V_per_m2": 3.69, "asymmetry": 0.49, "isotope": "73Ge", "quadrupole_coupling_size_MHz": 17.5, "highest_NQR_line_MHz": 2.85}}}, "ground_state": {"method": "r²SCAN", "program": "dft", "energy_above_hull_meV_per_atom": 87, "magnetic_order": "ferromagnetic"}, "notes_on_the_results": {"notes": ["At Sr and Ge, a coarser mesh of k-points may change the gradient by up to a quarter, or by 0.04 × 10²¹ V/m² where it is small."]}, "run_times": {"this_property": ["r²SCAN single point with electric field gradients, 2 runs (12 atoms, spin-polarised): 66 s (240 k-points) and 1.9 min (480 k-points) on 16 vCPUs (Intel Xeon)."]}}